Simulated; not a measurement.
{"formula": "Fe2MnAl", "space_group": "F-43m", "property": "orbital make-up of the electronic states", "method": {"name": "r²SCAN, with Löwdin's projections of the states", "program": "our DFT code", "known_error": "In our tests on 61 crystals, our DFT code and VASP agreed within 0.05 eV on a centre and 1 point on a share nine times in ten, but another choice of orbitals often changes a share by 10 to 60% of itself, and typically moves a centre by 0.1 eV, or by 0.3 for an early metal's d and 0.7 for a metal's p."}, "notes": ["Our DFT code projects the states on free atoms' orbitals, made orthogonal by Löwdin's method, and our own script averages over energy, so counts and shares are approximate.", "A shell's centre is the mean energy of the middle 80% of its filled states, over all its element's atoms, and its marks are the means around their 10% and 90% points. Its count includes its share of the bonds, so a formally empty shell has one too.", "Energies are from the Fermi level, and states are counted down to −12 eV, or −17 for Al 3p. A shell may have gaps between its marks, so its centre is a mean and needn't be a level. Weight in a distant band can pull a mark far out, and the centre too.", "Densities of states are of both spins, and are converged to about 5%, except beside narrow peaks and in dips. Those at the Fermi level are averaged over about 0.1 eV, so beside a steep edge they take in its tail.", "The rest of the states lies in shells that aren't named, such as most elements' outer s, or in no orbital, as between the atoms. Most metals' empty p shells aren't projected on, so their neighbours' counts and shares take in part of that weight.", "The remaining notes are on the crystal's structure and ground state.", "r²SCAN puts the magnetic metals Cr, Fe and Co too low in energy beside many of their compounds, so one that has been made can seem unstable, most of all where that element is among its competing phases.", "r²SCAN can give a metal moments that are too large, or that the real one lacks, and can choose the wrong order."], "caution": "The crystal's structure or ground state is in some doubt; see the notes after the results.", "structure": {"cell": {"a": 5.86}, "sites": [["Fe", "4a", 0, 0, 0], ["Fe", "4c", 0.25, 0.25, 0.25], ["Mn", "4b", 0.5, 0.5, 0.5], ["Al", "4d", 0.75, 0.75, 0.75]], "relaxed_in": "r²SCAN", "starting_structure": "a calculated one from the Alexandria database"}, "values": {"filled_shells": {"Fe 3d": {"electrons_per_atom": 6.8, "centre_eV": -2.3, "lower_mark_eV": -4.3, "upper_mark_eV": -0.8}, "Mn 3d": {"electrons_per_atom": 5.8, "centre_eV": -2.51, "lower_mark_eV": -4.4, "upper_mark_eV": -0.9}, "Al 3p": {"electrons_per_atom": 2.8, "centre_eV": -3.48, "lower_mark_eV": -6.2, "upper_mark_eV": -1.1}}, "states_at_the_fermi_level_per_eV_per_atom": 0.32, "mean_states_per_eV_per_atom_in_ranges_from_the_fermi_level": {"−1.5 to 0 eV": 1.16, "−0.3 to 0 eV": 0.47, "0 to 0.3 eV": 0.31, "0 to 1.5 eV": 0.6}, "shares_at_the_fermi_level_percent": {"Fe 3d": 45, "Mn 3d": 21, "Al 3p": 18, "the rest": 16}, "states_at_the_fermi_level_per_eV_per_atom_of_its_element": {"Fe 3d": 0.29, "Mn 3d": 0.27, "Al 3p": 0.23}}, "ground_state": {"method": "r²SCAN", "program": "our DFT code", "energy_above_hull_meV_per_atom": 14, "magnetic_order": "ferromagnetic"}, "notes_on_the_results": {"notes": ["Within 1.5 eV of the Fermi level the density of states, per eV and atom and averaged over about 0.1 eV, is highest (1.90) at −1.30 eV. It stays above half of that from −1.48 to −0.63 eV. Within 1.5 eV of the Fermi level it is lowest (0.26) at +0.10 eV.", "The remaining notes are on the crystal's structure and ground state.", "The crystal's relaxation moved far from the starting structure.", "The crystal's relaxation began in space group Imm2 with 4 atoms in the primitive cell, and ended within 0.03 Å of the higher symmetry of space group F-43m."]}, "run_times": {"this_property": ["Our DFT code, r²SCAN single point with density of states (4 atoms, 11×11×11 k-mesh, 19×19×19 k-mesh for the density of states, spin-polarised): 55 s on 4 vCPUs (Intel Xeon)."]}}